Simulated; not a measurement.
{"formula": "HfZrO4", "space_group": "P-1", "property": "phonon spectrum", "method": {"name": "harmonic phonons by finite displacements in r²SCAN", "program": "The DFT code for the forces and phonopy 4.13 for the interpolation, with our own scripts for the force constants and sums", "known_error": "In our tests of r²SCAN on insulators without moments, the highest optical frequency at Γ, without any longitudinal shift, was typically 1.3% from the measured one (91 crystals) and the entropy at 298 K 1.2% (62), with nine in ten within about 6 and 4%, but one soft polar mode was 30% too low."}, "notes": ["The force constants are from frozen waves at 12 distinct wavevectors, on a superlattice that is at least 10 Å across.", "The LO–TO splitting is from Born charges and ε∞ found by perturbation theory with r²SCAN.", "The optical frequencies at Γ are without the shift of the longitudinal modes.", "The sums over the modes are given whether or not the crystal survives to each temperature, and leave out anharmonicity and thermal expansion.", "An instability between the calculated wavevectors could be missed, as could a weak one to a uniform strain.", "The Debye temperature is that of a Debye spectrum with the same mean frequency, and can lie far from the usual one, which rests on the sound waves.", "The dispersion's lines are in the reciprocal axes of the conventional cell, and run from Γ up to the wave that doubles the primitive cell. A point with * is interpolated, which is least sure for the lowest branches, and can make a real mode imaginary. At ζ = 0 the longitudinal modes have their shift for that direction.", "Wavevectors q are in the reciprocal axes of the conventional cell.", "The values leave out spin–orbit coupling.", "The remaining notes are on the crystal's structure and ground state.", "The gap in r²SCAN is typically 20 to 30% too narrow, by our tests."], "structure": {"cell": {"a": 5.134, "b": 5.204, "c": 5.313, "alpha": 89.89, "beta": 80.57, "gamma": 89.85}, "sites": [["Hf", "2i", 0.223, 0.4588, 0.2084], ["Zr", "2i", 0.2246, 0.0427, 0.7095], ["O", "2i", 0.0505, 0.7553, 0.9783], ["O", "2i", 0.052, 0.7404, 0.4781], ["O", "2i", 0.429, 0.1673, 0.3436], ["O", "2i", 0.4319, 0.3343, 0.8448]], "relaxed_in": "r²SCAN", "starting_structure": "an ordered model of a disordered alloy, made by putting other elements into a structure from the Materials Project or the Crystallography Open Database and relaxing it with the learned potential PET-OMat"}, "values": {"has_imaginary_modes": false, "highest_frequency_cm-1": 803, "optical_frequencies_at_gamma_cm-1": [109, 137, 147, 153, 157, 206, 211, 225, 250, 278, 284, 311, 313, 327, 329, 329, 344, 370, 388, 392, 402, 480, 485, 498, 502, 541, 558, 582, 616, 644, 646, 722, 759], "highest_longitudinal_frequency_at_gamma_cm-1": 803, "frequencies_at_zone_boundary_cm-1": {"q = (0, 0, 1/2)": [84, 89, 109, 114, 145, 155, 179, 201, 220, 220, 229, 256, 268, 277, 288, 294, 332, 334, 371, 378, 402, 405, 455, 459, 464, 474, 493, 496, 573, 575, 631, 632, 647, 654, 738, 742], "q = (0, 1/2, 0)": [87, 105, 112, 134, 147, 174, 191, 200, 203, 220, 234, 246, 250, 287, 293, 295, 329, 331, 339, 348, 376, 387, 464, 472, 476, 485, 507, 510, 544, 548, 581, 587, 718, 718, 743, 761], "q = (1/2, 0, 0)": [89, 112, 115, 121, 129, 144, 145, 205, 211, 223, 240, 243, 255, 256, 290, 295, 314, 336, 338, 351, 376, 416, 416, 450, 462, 496, 523, 540, 565, 566, 570, 612, 637, 665, 772, 799], "q = (1/2, 1/2, 1/2)": [96, 101, 119, 124, 132, 142, 145, 179, 222, 243, 248, 258, 283, 285, 293, 314, 366, 376, 385, 392, 442, 449, 467, 470, 473, 485, 503, 511, 514, 516, 540, 549, 702, 703, 725, 729], "q = (1/2, 1/2, 0)": [97, 98, 117, 127, 141, 141, 183, 196, 226, 230, 243, 253, 275, 280, 292, 300, 329, 340, 357, 359, 405, 406, 442, 450, 483, 486, 512, 522, 548, 550, 555, 559, 714, 721, 727, 732], "q = (1/2, 0, 1/2)": [103, 121, 129, 139, 151, 157, 178, 199, 205, 212, 223, 244, 246, 289, 317, 326, 327, 332, 380, 386, 391, 406, 456, 457, 464, 466, 510, 516, 539, 541, 593, 598, 644, 646, 775, 780], "q = (0, 1/2, 1/2)": [108, 118, 130, 133, 142, 166, 176, 205, 220, 231, 236, 247, 256, 263, 284, 292, 355, 364, 368, 387, 434, 438, 445, 454, 480, 482, 485, 487, 554, 559, 559, 563, 693, 697, 743, 749]}, "dispersion_cm-1": {"(ζ, 0, 0)": {"ζ = 0": [0, 0, 0, 109, 137, 147, 153, 157, 206, 212, 236, 250, 278, 285, 313, 327, 329, 329, 343, 370, 388, 392, 402, 445, 480, 490, 502, 541, 558, 582, 616, 621, 644, 646, 759, 799], "ζ = 1/4*": [50, 64, 103, 121, 136, 145, 147, 168, 194, 227, 238, 246, 275, 279, 301, 308, 321, 330, 338, 372, 377, 400, 406, 445, 474, 490, 521, 540, 561, 569, 594, 619, 638, 658, 766, 798], "ζ = 1/2": [89, 112, 115, 121, 129, 144, 145, 205, 211, 223, 240, 243, 255, 256, 290, 295, 314, 336, 338, 351, 376, 416, 416, 450, 462, 496, 523, 540, 565, 566, 570, 612, 637, 665, 772, 799]}, "(0, ζ, 0)": {"ζ = 0": [0, 0, 0, 109, 137, 147, 153, 157, 206, 212, 226, 271, 278, 285, 311, 313, 327, 329, 332, 368, 370, 388, 392, 467, 480, 495, 502, 541, 557, 558, 616, 644, 646, 722, 749, 759], "ζ = 1/4*": [54, 63, 109, 125, 143, 147, 165, 170, 202, 216, 241, 261, 278, 282, 300, 312, 320, 332, 337, 352, 376, 384, 415, 473, 481, 486, 513, 537, 541, 560, 590, 605, 694, 721, 744, 762], "ζ = 1/2": [87, 105, 112, 134, 147, 174, 191, 200, 203, 220, 234, 246, 250, 287, 293, 295, 329, 331, 339, 348, 376, 387, 464, 472, 476, 485, 507, 510, 544, 548, 581, 587, 718, 718, 743, 761]}, "(0, 0, ζ)": {"ζ = 0": [0, 0, 0, 109, 137, 147, 153, 157, 206, 212, 227, 250, 278, 285, 313, 315, 327, 329, 337, 369, 370, 388, 402, 480, 485, 493, 502, 541, 558, 582, 616, 644, 646, 660, 725, 759], "ζ = 1/4*": [51, 52, 98, 129, 133, 146, 156, 171, 207, 222, 244, 247, 271, 287, 299, 310, 324, 344, 357, 372, 379, 386, 411, 473, 481, 490, 497, 524, 564, 580, 620, 640, 647, 658, 728, 753], "ζ = 1/2": [84, 89, 109, 114, 145, 155, 179, 201, 220, 220, 229, 256, 268, 277, 288, 294, 332, 334, 371, 378, 402, 405, 455, 459, 464, 474, 493, 496, 573, 575, 631, 632, 647, 654, 738, 742]}}, "density_of_states": {"bin_width_cm-1": 50, "percent_of_modes": [0, 4, 11, 7, 8, 11, 8, 9, 6, 9, 8, 7, 2, 3, 4, 3, 0]}, "mean_frequency_cm-1": 372, "mean_frequency_by_element_cm-1": {"Hf": 165, "Zr": 238, "O": 457}, "debye_temperature_of_the_mean_frequency_K": 713, "widest_gap_cm-1": 0, "zero_point_energy_meV_per_atom": 69.1, "vibrational_free_energy_meV_per_atom": {"50 K": 69, "100 K": 68, "200 K": 60, "298 K": 45, "600 K": -36, "1000 K": -198}, "vibrational_entropy_J_per_K_mol_atoms": {"50 K": 0.8, "100 K": 3.8, "200 K": 11.2, "298 K": 17.9, "600 K": 32.7, "1000 K": 44.8}, "isochoric_heat_capacity_J_per_K_mol_atoms": {"50 K": 2.2, "100 K": 6.9, "200 K": 14.6, "298 K": 18.8, "600 K": 23.0, "1000 K": 24.2}, "isochoric_specific_heat_at_298_K_J_per_g_K": 0.338, "mean_on_site_force_constant_N_per_m": {"Hf": 371, "Zr": 365, "O": 222}, "rms_displacement_along_one_axis_at_298_K_Å": {"Hf": 0.053, "Zr": 0.053, "O": 0.071}, "rms_displacement_along_one_axis_at_0_K_Å": {"Hf": 0.026, "Zr": 0.031, "O": 0.053}, "rms_displacement_by_axis_at_298_K_Å": {"Hf": {"a": 0.054, "b": 0.052, "c": 0.053}, "Zr": {"a": 0.055, "b": 0.053, "c": 0.054}, "O": {"a": 0.07, "b": 0.073, "c": 0.072}}}, "ground_state": {"method": "r²SCAN", "program": "dft", "energy_above_hull_meV_per_atom": 0, "magnetic_order": "none"}, "notes_on_the_results": {"notes": ["The zone's boundary is listed only where a wave doubles the cell. The softest mode there has 71% of its kinetic energy on Hf and 20% on Zr. Hf moves furthest.", "The spectrum has no gap wider than 6 cm⁻¹."]}, "run_times": {"this_property": ["r²SCAN single point, 37 runs (12 atoms, 96 k-points): 15 to 22 s each on 4 vCPUs (AMD EPYC), summing to 13 min.", "r²SCAN single point, 198 runs: from 8 s (24 atoms, 48 k-points) to 37 s (48 atoms, 24 k-points) on 16 vCPUs (AMD EPYC), summing to 57 min.", "r²SCAN DFPT permittivity and Born charges with their ground state (12 atoms, 72 k-points, further k-points of its own for the field's response): 8 s on 16 vCPUs (AMD EPYC).", "phonopy, phonon spectrum and thermal properties from given force constants (12 atoms): 6 s on 4 vCPUs (AMD EPYC).", "phonopy, phonon density of states from given force constants (12 atoms): 3 s on 4 vCPUs (AMD EPYC).", "phonopy, phonon dispersion from given force constants (12 atoms): 2 s on 4 vCPUs (AMD EPYC).", "Together these used 16 vCPU-hours."]}}